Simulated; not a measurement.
{"material": "amorphous La₀.₇Ba₀.₃O₁.₁₆N₀.₁₃ on GaN", "family": "amorphous insulators on GaN and silicon carbide", "design": {"channel": "GaN", "host": "La", "guest": "Ba", "share": 0.3, "nitrogen": 0.1}, "what": "one periodic stack of amorphous La₀.₇Ba₀.₃O₁.₁₆N₀.₁₃ and GaN(0001), with two interfaces", "formula": "Ba12Ga120La28H18N126O54", "method": "Quenched from the melt with the learned potential PET-MAD, and partly relaxed in r²SCAN with the channel's inner planes held. The barriers use this stack's line-up, HSE06 edges for the channel, and dielectric-dependent PBE0 edges for the vibrating glass. The channel is two mirrored halves, whose backs are capped with hydrogen and face each other across a gap.", "check_against_measurements": {"summary": "Barriers for holes were compared with 18 photoemission values from three groups, mostly of simple oxides on GaN. A change of insulator within one group's values was 0.63 eV off, against 1.03 eV for predicting no change, but among the metal oxides alone it was hardly better than predicting no change. Barriers for electrons failed the same check (1.6 eV off, no better than no change), and oxynitrides, the interface's own dipole and the other properties are unchecked.", "properties": {"barrier for holes": {"bar": "missed, with an error in a change of 0.63 eV, where 0.5 was allowed and predicting no change gives 1.03", "least_change_taken_as_resolved": "0.65 eV"}}, "failed": {"barrier for electrons": "an error in a change of 1.63 eV, against a bar of 0.50 and 1.60 for predicting no change"}}, "known_limit": "Against 12 measured cases on GaN and SiC, ten of this method's conduction edges were within about 0.8 eV, as often high as low. MgO's was about 3 eV too low, and that of an oxide of Al and Ti 1.5 eV too high. So a change in the barrier for electrons between insulators was no better than predicting none.", "caveats": ["By our own rule, a cell is partly crystallised if its cations' strongest Bragg peak is over half a perfect crystal's. Glassy ones have 0.15 to 0.4 of it, and some lie between.", "The hybrid's gaps of these glasses can miss those of real films by about 2 eV either way. Silica's is 9.9 eV against a measured 8.9 (Afanas'ev and Stesmans, 2000), and MgO's barriers on GaN are 2.3 eV for holes and 0.1 for electrons, against a measured 1.2 and 2.8 (Supardan and colleagues, 2019)."], "against_photoemission": "This very pair wasn't compared. In the check's La₂O₃ on GaN, the barrier for holes is 0.97 eV below one group's measured value. Nitrogen moves the valence edge, and this design may miss by another amount.", "quench_ps": 13.8, "partly_crystallised": false, "strongest_bragg_peak_of_the_cations": 0.366, "barriers_ev": {"electrons": 0.342, "holes": -0.371}, "r2scan_gap_at_one_k_point_ev": 0.071, "largest_force_left_ev_angstrom": 0.116, "structure_from_learned_potential": {"lattice_angstrom": [[9.567, 5.524, 0.0], [-9.567, 5.524, 0.0], [0.0, 0.0, 50.165]], "sites_fractional": [["Ga", 0.007, 0.4977, 0.5602], ["Ga", 0.1864, 0.8325, 0.5569], ["Ga", 0.0006, 0.9984, 0.5528], ["Ga", 0.166, 0.333, 0.5589], ["Ga", 0.3333, 0.6907, 0.5573], ["Ga", 0.3301, 0.1632, 0.5577], ["Ga", 0.5012, 0.5056, 0.5625], ["Ga", 0.6629, 0.8337, 0.5608], ["Ga", 0.4786, 0.9814, 0.5573], ["Ga", 0.66, 0.3261, 0.561], ["Ga", 0.8382, 0.6622, 0.5602], ["Ga", 0.8292, 0.166, 0.5612], ["N", 0.1588, 0.6596, 0.5434], ["N", 0.3321, 0.005, 0.5427], ["N", 0.1656, 0.1676, 0.5457], ["N", 0.334, 0.5106, 0.5493], ["N", 0.5072, 0.8344, 0.5438], ["N", 0.4976, 0.3372, 0.5481], ["N", 0.671, 0.6682, 0.5487], ["N", 0.8327, 0.9992, 0.5478], ["N", 0.6566, 0.1564, 0.5485], ["N", 0.8328, 0.4919, 0.5483], ["N", 0.0086, 0.8328, 0.5483], ["N", 0.9968, 0.3277, 0.547], ["Ga", 0.1652, 0.6648, 0.5057], ["Ga", 0.3336, 0.001, 0.5053], ["Ga", 0.1682, 0.1683, 0.5063], ["Ga", 0.3344, 0.5022, 0.5084], ["Ga", 0.5013, 0.8335, 0.506], ["Ga", 0.5006, 0.3347, 0.5082], ["Ga", 0.6667, 0.6666, 0.5086], ["Ga", 0.8309, 0.0, 0.5073], ["Ga", 0.6652, 0.1655, 0.5083], ["Ga", 0.8336, 0.4982, 0.5083], ["Ga", 0.0011, 0.8314, 0.507], ["Ga", 0.9993, 0.3329, 0.5078], ["N", 0.0, 0.5, 0.4948], ["N", 0.1667, 0.8333, 0.4948], ["N", 0.0, 0.0, 0.4948], ["N", 0.1667, 0.3333, 0.4948], ["N", 0.3333, 0.6667, 0.4948], ["N", 0.3333, 0.1667, 0.4948], ["N", 0.5, 0.5, 0.4948], ["N", 0.6667, 0.8333, 0.4948], ["N", 0.5, 0.0, 0.4948], ["N", 0.6667, 0.3333, 0.4948], ["N", 0.8333, 0.6667, 0.4948], ["N", 0.8333, 0.1667, 0.4948], ["Ga", 0.0, 0.5, 0.4558], ["Ga", 0.1667, 0.8333, 0.4558], ["Ga", 0.0, 0.0, 0.4558], ["Ga", 0.1667, 0.3333, 0.4558], ["Ga", 0.3333, 0.6667, 0.4558], ["Ga", 0.3333, 0.1667, 0.4558], ["Ga", 0.5, 0.5, 0.4558], ["Ga", 0.6667, 0.8333, 0.4558], ["Ga", 0.5, 0.0, 0.4558], ["Ga", 0.6667, 0.3333, 0.4558], ["Ga", 0.8333, 0.6667, 0.4558], ["Ga", 0.8333, 0.1667, 0.4558], ["N", 0.1667, 0.6667, 0.443], ["N", 0.3333, 1.0, 0.443], ["N", 0.1667, 0.1667, 0.443], ["N", 0.3333, 0.5, 0.443], ["N", 0.5, 0.8333, 0.443], ["N", 0.5, 0.3333, 0.443], ["N", 0.6667, 0.6667, 0.443], ["N", 0.8333, 1.0, 0.443], ["N", 0.6667, 0.1667, 0.443], ["N", 0.8333, 0.5, 0.443], ["N", 0.0, 0.8333, 0.443], ["N", 1.0, 0.3333, 0.443], ["Ga", 0.1667, 0.6667, 0.404], ["Ga", 0.3333, 1.0, 0.404], ["Ga", 0.1667, 0.1667, 0.404], ["Ga", 0.3333, 0.5, 0.404], ["Ga", 0.5, 0.8333, 0.404], ["Ga", 0.5, 0.3333, 0.404], ["Ga", 0.6667, 0.6667, 0.404], ["Ga", 0.8333, 1.0, 0.404], ["Ga", 0.6667, 0.1667, 0.404], ["Ga", 0.8333, 0.5, 0.404], ["Ga", 0.0, 0.8333, 0.404], ["Ga", 1.0, 0.3333, 0.404], ["N", 0.0, 0.5, 0.3912], ["N", 0.1667, 0.8333, 0.3912], ["N", 0.0, 0.0, 0.3912], ["N", 0.1667, 0.3333, 0.3912], ["N", 0.3333, 0.6667, 0.3912], ["N", 0.3333, 0.1667, 0.3912], ["N", 0.5, 0.5, 0.3912], ["N", 0.6667, 0.8333, 0.3912], ["N", 0.5, 0.0, 0.3912], ["N", 0.6667, 0.3333, 0.3912], ["N", 0.8333, 0.6667, 0.3912], ["N", 0.8333, 0.1667, 0.3912], ["Ga", 0.0, 0.5, 0.3522], ["Ga", 0.1667, 0.8333, 0.3522], ["Ga", 0.0, 0.0, 0.3522], ["Ga", 0.1667, 0.3333, 0.3522], ["Ga", 0.3333, 0.6667, 0.3522], ["Ga", 0.3333, 0.1667, 0.3522], ["Ga", 0.5, 0.5, 0.3522], ["Ga", 0.6667, 0.8333, 0.3522], ["Ga", 0.5, 0.0, 0.3522], ["Ga", 0.6667, 0.3333, 0.3522], ["Ga", 0.8333, 0.6667, 0.3522], ["Ga", 0.8333, 0.1667, 0.3522], ["N", 0.1667, 0.6667, 0.3395], ["N", 0.3333, 1.0, 0.3395], ["N", 0.1667, 0.1667, 0.3395], ["N", 0.3333, 0.5, 0.3395], ["N", 0.5, 0.8333, 0.3395], ["N", 0.5, 0.3333, 0.3395], ["N", 0.6667, 0.6667, 0.3395], ["N", 0.8333, 1.0, 0.3395], ["N", 0.6667, 0.1667, 0.3395], ["N", 0.8333, 0.5, 0.3395], ["N", 0.0, 0.8333, 0.3395], ["N", 1.0, 0.3333, 0.3395], ["H", 0.3333, 1.0, 0.3191], ["H", 0.1667, 0.1667, 0.3191], ["H", 0.3333, 0.5, 0.3191], ["H", 0.5, 0.8333, 0.3191], ["H", 0.6667, 0.6667, 0.3191], ["H", 0.6667, 0.1667, 0.3191], ["H", 0.8333, 0.5, 0.3191], ["H", 0.0, 0.8333, 0.3191], ["H", 1.0, 0.3333, 0.3191], ["Ga", 0.985, 0.4847, 0.9998], ["Ga", 0.1614, 0.8341, 0.9992], ["Ga", 0.9807, 0.9908, 0.9959], ["Ga", 0.1669, 0.3267, 0.9992], ["Ga", 0.331, 0.6558, 0.9985], ["Ga", 0.3399, 0.1689, 0.9955], ["Ga", 0.5163, 0.5101, 0.9981], ["Ga", 0.6695, 0.8417, 0.0147], ["Ga", 0.4982, 0.9941, 0.9996], ["Ga", 0.6841, 0.3348, 0.9993], ["Ga", 0.835, 0.6725, 0.0108], ["Ga", 0.8332, 0.1881, 0.0006], ["N", 0.1611, 0.6602, 0.0095], ["N", 0.3329, 0.9989, 0.0108], ["N", 0.1641, 0.1565, 0.0097], ["N", 0.3393, 0.4947, 0.0112], ["N", 0.4929, 0.826, 0.0136], ["N", 0.5107, 0.3374, 0.0094], ["N", 0.6684, 0.672, 0.0162], ["N", 0.8335, 0.0147, 0.0134], ["N", 0.6578, 0.1601, 0.0139], ["N", 0.834, 0.5058, 0.0149], ["N", 0.001, 0.8399, 0.0138], ["N", 0.0084, 0.3353, 0.0144], ["Ga", 0.1654, 0.6654, 0.0507], ["Ga", 0.3335, 0.0014, 0.0508], ["Ga", 0.1675, 0.1656, 0.05], ["Ga", 0.3336, 0.4987, 0.051], ["Ga", 0.4934, 0.8327, 0.0534], ["Ga", 0.5009, 0.3327, 0.0503], ["Ga", 0.6642, 0.6628, 0.0553], ["Ga", 0.8406, 0.0082, 0.0532], ["Ga", 0.6653, 0.1653, 0.0524], ["Ga", 0.8334, 0.4976, 0.0538], ["Ga", 0.0039, 0.8378, 0.053], ["Ga", 0.0022, 0.3339, 0.0526], ["N", 0.0, 0.5, 0.0645], ["N", 0.1667, 0.8333, 0.0645], ["N", 0.0, 0.0, 0.0645], ["N", 0.1667, 0.3333, 0.0645], ["N", 0.3333, 0.6667, 0.0645], ["N", 0.3333, 0.1667, 0.0645], ["N", 0.5, 0.5, 0.0645], ["N", 0.6667, 0.8333, 0.0645], ["N", 0.5, 0.0, 0.0645], ["N", 0.6667, 0.3333, 0.0645], ["N", 0.8333, 0.6667, 0.0645], ["N", 0.8333, 0.1667, 0.0645], ["Ga", 0.0, 0.5, 0.1035], ["Ga", 0.1667, 0.8333, 0.1035], ["Ga", 0.0, 0.0, 0.1035], ["Ga", 0.1667, 0.3333, 0.1035], ["Ga", 0.3333, 0.6667, 0.1035], ["Ga", 0.3333, 0.1667, 0.1035], ["Ga", 0.5, 0.5, 0.1035], ["Ga", 0.6667, 0.8333, 0.1035], ["Ga", 0.5, 0.0, 0.1035], ["Ga", 0.6667, 0.3333, 0.1035], ["Ga", 0.8333, 0.6667, 0.1035], ["Ga", 0.8333, 0.1667, 0.1035], ["N", 0.1667, 0.6667, 0.1163], ["N", 0.3333, 1.0, 0.1163], ["N", 0.1667, 0.1667, 0.1163], ["N", 0.3333, 0.5, 0.1163], ["N", 0.5, 0.8333, 0.1163], ["N", 0.5, 0.3333, 0.1163], ["N", 0.6667, 0.6667, 0.1163], ["N", 0.8333, 1.0, 0.1163], ["N", 0.6667, 0.1667, 0.1163], ["N", 0.8333, 0.5, 0.1163], ["N", 0.0, 0.8333, 0.1163], ["N", 1.0, 0.3333, 0.1163], ["Ga", 0.1667, 0.6667, 0.1553], ["Ga", 0.3333, 1.0, 0.1553], ["Ga", 0.1667, 0.1667, 0.1553], ["Ga", 0.3333, 0.5, 0.1553], ["Ga", 0.5, 0.8333, 0.1553], ["Ga", 0.5, 0.3333, 0.1553], ["Ga", 0.6667, 0.6667, 0.1553], ["Ga", 0.8333, 1.0, 0.1553], ["Ga", 0.6667, 0.1667, 0.1553], ["Ga", 0.8333, 0.5, 0.1553], ["Ga", 0.0, 0.8333, 0.1553], ["Ga", 1.0, 0.3333, 0.1553], ["N", 0.0, 0.5, 0.1681], ["N", 0.1667, 0.8333, 0.1681], ["N", 0.0, 0.0, 0.1681], ["N", 0.1667, 0.3333, 0.1681], ["N", 0.3333, 0.6667, 0.1681], ["N", 0.3333, 0.1667, 0.1681], ["N", 0.5, 0.5, 0.1681], ["N", 0.6667, 0.8333, 0.1681], ["N", 0.5, 0.0, 0.1681], ["N", 0.6667, 0.3333, 0.1681], ["N", 0.8333, 0.6667, 0.1681], ["N", 0.8333, 0.1667, 0.1681], ["Ga", 0.0, 0.5, 0.2071], ["Ga", 0.1667, 0.8333, 0.2071], ["Ga", 0.0, 0.0, 0.2071], ["Ga", 0.1667, 0.3333, 0.2071], ["Ga", 0.3333, 0.6667, 0.2071], ["Ga", 0.3333, 0.1667, 0.2071], ["Ga", 0.5, 0.5, 0.2071], ["Ga", 0.6667, 0.8333, 0.2071], ["Ga", 0.5, 0.0, 0.2071], ["Ga", 0.6667, 0.3333, 0.2071], ["Ga", 0.8333, 0.6667, 0.2071], ["Ga", 0.8333, 0.1667, 0.2071], ["N", 0.1667, 0.6667, 0.2199], ["N", 0.3333, 1.0, 0.2199], ["N", 0.1667, 0.1667, 0.2199], ["N", 0.3333, 0.5, 0.2199], ["N", 0.5, 0.8333, 0.2199], ["N", 0.5, 0.3333, 0.2199], ["N", 0.6667, 0.6667, 0.2199], ["N", 0.8333, 1.0, 0.2199], ["N", 0.6667, 0.1667, 0.2199], ["N", 0.8333, 0.5, 0.2199], ["N", 0.0, 0.8333, 0.2199], ["N", 1.0, 0.3333, 0.2199], ["H", 0.3333, 1.0, 0.2402], ["H", 0.1667, 0.1667, 0.2402], ["H", 0.3333, 0.5, 0.2402], ["H", 0.5, 0.8333, 0.2402], ["H", 0.6667, 0.6667, 0.2402], ["H", 0.6667, 0.1667, 0.2402], ["H", 0.8333, 0.5, 0.2402], ["H", 0.0, 0.8333, 0.2402], ["H", 1.0, 0.3333, 0.2402], ["La", 0.0563, 0.7311, 0.8776], ["O", 0.33, 0.0433, 0.6462], ["N", 0.0719, 0.5894, 0.9132], ["La", 0.5644, 0.1535, 0.9328], ["La", 0.291, 0.5437, 0.6118], ["La", 0.4014, 0.0286, 0.6904], ["La", 0.4545, 0.0803, 0.8618], ["O", 0.9632, 0.1403, 0.6693], ["O", 0.1335, 0.8349, 0.9627], ["O", 0.8945, 0.5322, 0.7178], ["O", 0.2275, 0.3875, 0.82], ["O", 0.8244, 0.5764, 0.8635], ["O", 0.18, 0.6519, 0.7661], ["O", 0.0938, 0.2225, 0.9083], ["O", 0.6426, 0.8448, 0.5974], ["O", 0.5723, 0.5108, 0.8221], ["La", 0.4565, 0.2942, 0.6211], ["Ba", 0.8807, 0.6837, 0.9424], ["O", 0.5659, 0.2711, 0.8929], ["O", 0.6018, 0.7964, 0.9131], ["O", 0.4842, 0.7017, 0.7808], ["Ba", 0.7243, 0.966, 0.6957], ["O", 0.8036, 1.0, 0.7878], ["Ba", 0.5167, 0.5193, 0.6746], ["O", 0.016, 0.7273, 0.647], ["Ba", 0.8314, 0.0073, 0.8903], ["La", 0.869, 0.4863, 0.6224], ["O", 0.955, 0.4258, 0.6613], ["Ba", 0.5826, 0.0353, 0.6187], ["O", 0.1834, 0.3252, 0.5957], ["La", 0.184, 0.3082, 0.864], ["O", 0.4081, 0.9542, 0.9056], ["La", 0.3677, 0.2934, 0.7356], ["O", 0.3591, 0.1804, 0.958], ["La", 0.7477, 0.3149, 0.6876], ["La", 0.6771, 0.7631, 0.8044], ["O", 0.9878, 0.9714, 0.6209], ["O", 0.6178, 0.0889, 0.6691], ["La", 0.6293, 0.8229, 0.9553], ["O", 0.1802, 0.865, 0.7074], ["O", 0.0607, 0.5138, 0.5963], ["Ba", 0.8284, 0.3516, 0.8763], ["O", 0.2581, 0.2144, 0.6961], ["La", 0.001, 0.4335, 0.7476], ["La", 0.3799, 0.6837, 0.7386], ["Ba", 0.6193, 0.1387, 0.7548], ["O", 0.8446, 0.3255, 0.7853], ["O", 0.8647, 0.6663, 0.5966], ["La", 0.9924, 0.3487, 0.9358], ["O", 0.392, 0.5081, 0.8806], ["O", 0.9402, 0.2123, 0.8541], ["O", 0.2649, 0.7888, 0.8543], ["O", 0.5193, 0.9708, 0.9631], ["La", 0.1191, 0.0619, 0.9379], ["O", 0.653, 0.4055, 0.6528], ["O", 0.3632, 0.6619, 0.9616], ["O", 0.6454, 0.3119, 0.5982], ["O", 0.1876, 0.5567, 0.7092], ["La", 0.4432, 0.7603, 0.8777], ["O", 0.8283, 0.1712, 0.5982], ["La", 0.0727, 0.6464, 0.6855], ["N", 0.5978, 0.9736, 0.8542], ["La", 0.9864, 0.0964, 0.7569], ["La", 0.3604, 0.3017, 0.8046], ["O", 0.7127, 0.7642, 0.6663], ["O", 0.8247, 0.6798, 0.7824], ["La", 0.163, 0.9017, 0.6165], ["Ba", 0.2729, 0.6342, 0.811], ["La", 0.2679, 0.7773, 0.9378], ["O", 0.4922, 0.5098, 0.6005], ["O", 0.0244, 0.8773, 0.9064], ["Ba", 0.7452, 0.6412, 0.7349], ["Ba", 0.1088, 0.8434, 0.7563], ["O", 0.8368, 0.2226, 0.724], ["La", 0.0005, 0.1849, 0.6242], ["O", 0.5336, 0.231, 0.7155], ["O", 0.4907, 0.9101, 0.7226], ["La", 0.1318, 0.3367, 0.6903], ["La", 0.5729, 0.4597, 0.8658], ["O", 0.5898, 0.5821, 0.9639], ["O", 0.1465, 0.3167, 0.9625], ["O", 0.5472, 0.3374, 0.774], ["La", 0.7391, 0.455, 0.8022], ["O", 0.2064, 0.1192, 0.7698], ["N", 0.8349, 0.341, 0.9736], ["La", 0.7776, 0.1333, 0.8211], ["O", 0.4791, 0.5377, 0.7237], ["O", 0.7788, 0.1865, 0.9175], ["Ba", 0.0378, 0.9589, 0.6801], ["O", 0.9195, 0.9156, 0.7288], ["O", 0.6475, 0.262, 0.8352], ["Ba", 0.3734, 0.4455, 0.935], ["O", 0.2778, 0.4464, 0.6507], ["N", 0.3302, 0.8362, 0.5847], ["O", 0.31, 0.1208, 0.5935], ["O", 0.1393, 0.319, 0.7405], ["N", 0.6321, 0.8767, 0.8438], ["La", 0.7644, 0.7679, 0.6224], ["N", 0.9038, 0.9315, 0.9608], ["O", 0.349, 0.2347, 0.8492]]}, "structure_after_r2scan": {"lattice_angstrom": [[9.567, 5.524, 0.0], [-9.567, 5.524, 0.0], [0.0, 0.0, 50.165]], "sites_fractional": [["Ga", 0.0074, 0.4982, 0.5605], ["Ga", 0.1868, 0.8323, 0.5575], ["Ga", 0.0022, 0.999, 0.5546], ["Ga", 0.167, 0.3338, 0.5584], ["Ga", 0.3344, 0.6911, 0.5572], ["Ga", 0.3314, 0.1635, 0.5583], ["Ga", 0.5013, 0.5058, 0.5626], ["Ga", 0.6645, 0.8343, 0.5606], ["Ga", 0.4791, 0.9815, 0.5578], ["Ga", 0.6615, 0.3272, 0.5615], ["Ga", 0.8378, 0.662, 0.5604], ["Ga", 0.8304, 0.1662, 0.5615], ["N", 0.1595, 0.6598, 0.5434], ["N", 0.3328, 0.0051, 0.543], ["N", 0.167, 0.1676, 0.5457], ["N", 0.3351, 0.5114, 0.5487], ["N", 0.5081, 0.8356, 0.5437], ["N", 0.4986, 0.3374, 0.5481], ["N", 0.6713, 0.6681, 0.5483], ["N", 0.8346, 0.0001, 0.5475], ["N", 0.6576, 0.1574, 0.5486], ["N", 0.8336, 0.4924, 0.5481], ["N", 0.0087, 0.8327, 0.5482], ["N", 0.9973, 0.3285, 0.5468], ["Ga", 0.1651, 0.665, 0.5059], ["Ga", 0.3337, 0.001, 0.5057], ["Ga", 0.1679, 0.1677, 0.5067], ["Ga", 0.3347, 0.5025, 0.5086], ["Ga", 0.5014, 0.8338, 0.5061], ["Ga", 0.5006, 0.3347, 0.5085], ["Ga", 0.6667, 0.6666, 0.5087], ["Ga", 0.8317, 0.0002, 0.5077], ["Ga", 0.665, 0.1652, 0.5087], ["Ga", 0.8336, 0.4982, 0.5086], ["Ga", 0.0012, 0.8318, 0.5076], ["Ga", 0.9992, 0.333, 0.508], ["N", 0.0, 0.5, 0.4948], ["N", 0.1667, 0.8333, 0.4948], ["N", 0.0, 0.0, 0.4948], ["N", 0.1667, 0.3333, 0.4948], ["N", 0.3333, 0.6667, 0.4948], ["N", 0.3333, 0.1667, 0.4948], ["N", 0.5, 0.5, 0.4948], ["N", 0.6667, 0.8333, 0.4948], ["N", 0.5, 0.0, 0.4948], ["N", 0.6667, 0.3333, 0.4948], ["N", 0.8333, 0.6667, 0.4948], ["N", 0.8333, 0.1667, 0.4948], ["Ga", 0.0, 0.5, 0.4558], ["Ga", 0.1667, 0.8333, 0.4558], ["Ga", 0.0, 0.0, 0.4558], ["Ga", 0.1667, 0.3333, 0.4558], ["Ga", 0.3333, 0.6667, 0.4558], ["Ga", 0.3333, 0.1667, 0.4558], ["Ga", 0.5, 0.5, 0.4558], ["Ga", 0.6667, 0.8333, 0.4558], ["Ga", 0.5, 0.0, 0.4558], ["Ga", 0.6667, 0.3333, 0.4558], ["Ga", 0.8333, 0.6667, 0.4558], ["Ga", 0.8333, 0.1667, 0.4558], ["N", 0.1667, 0.6667, 0.443], ["N", 0.3333, 1.0, 0.443], ["N", 0.1667, 0.1667, 0.443], ["N", 0.3333, 0.5, 0.443], ["N", 0.5, 0.8333, 0.443], ["N", 0.5, 0.3333, 0.443], ["N", 0.6667, 0.6667, 0.443], ["N", 0.8333, 1.0, 0.443], ["N", 0.6667, 0.1667, 0.443], ["N", 0.8333, 0.5, 0.443], ["N", 0.0, 0.8333, 0.443], ["N", 1.0, 0.3333, 0.443], ["Ga", 0.1667, 0.6667, 0.404], ["Ga", 0.3333, 1.0, 0.404], ["Ga", 0.1667, 0.1667, 0.404], ["Ga", 0.3333, 0.5, 0.404], ["Ga", 0.5, 0.8333, 0.404], ["Ga", 0.5, 0.3333, 0.404], ["Ga", 0.6667, 0.6667, 0.404], ["Ga", 0.8333, 1.0, 0.404], ["Ga", 0.6667, 0.1667, 0.404], ["Ga", 0.8333, 0.5, 0.404], ["Ga", 0.0, 0.8333, 0.404], ["Ga", 1.0, 0.3333, 0.404], ["N", 0.0, 0.5, 0.3912], ["N", 0.1667, 0.8333, 0.3912], ["N", 0.0, 0.0, 0.3912], ["N", 0.1667, 0.3333, 0.3912], ["N", 0.3333, 0.6667, 0.3912], ["N", 0.3333, 0.1667, 0.3912], ["N", 0.5, 0.5, 0.3912], ["N", 0.6667, 0.8333, 0.3912], ["N", 0.5, 0.0, 0.3912], ["N", 0.6667, 0.3333, 0.3912], ["N", 0.8333, 0.6667, 0.3912], ["N", 0.8333, 0.1667, 0.3912], ["Ga", 0.0, 0.5, 0.3522], ["Ga", 0.1667, 0.8333, 0.3522], ["Ga", 0.0, 0.0, 0.3522], ["Ga", 0.1667, 0.3333, 0.3522], ["Ga", 0.3333, 0.6667, 0.3522], ["Ga", 0.3333, 0.1667, 0.3522], ["Ga", 0.5, 0.5, 0.3522], ["Ga", 0.6667, 0.8333, 0.3522], ["Ga", 0.5, 0.0, 0.3522], ["Ga", 0.6667, 0.3333, 0.3522], ["Ga", 0.8333, 0.6667, 0.3522], ["Ga", 0.8333, 0.1667, 0.3522], ["N", 0.1667, 0.6667, 0.3395], ["N", 0.3333, 1.0, 0.3395], ["N", 0.1667, 0.1667, 0.3395], ["N", 0.3333, 0.5, 0.3395], ["N", 0.5, 0.8333, 0.3395], ["N", 0.5, 0.3333, 0.3395], ["N", 0.6667, 0.6667, 0.3395], ["N", 0.8333, 1.0, 0.3395], ["N", 0.6667, 0.1667, 0.3395], ["N", 0.8333, 0.5, 0.3395], ["N", 0.0, 0.8333, 0.3395], ["N", 1.0, 0.3333, 0.3395], ["H", 0.3333, 1.0, 0.3191], ["H", 0.1667, 0.1667, 0.3191], ["H", 0.3333, 0.5, 0.3191], ["H", 0.5, 0.8333, 0.3191], ["H", 0.6667, 0.6667, 0.3191], ["H", 0.6667, 0.1667, 0.3191], ["H", 0.8333, 0.5, 0.3191], ["H", 0.0, 0.8333, 0.3191], ["H", 1.0, 0.3333, 0.3191], ["Ga", 0.9818, 0.4862, 0.9999], ["Ga", 0.157, 0.8372, 0.9987], ["Ga", 0.9772, 0.9877, 0.996], ["Ga", 0.1655, 0.3277, 0.9991], ["Ga", 0.3288, 0.658, 0.998], ["Ga", 0.3405, 0.1708, 0.9958], ["Ga", 0.5165, 0.5134, 0.998], ["Ga", 0.6699, 0.8375, 0.0136], ["Ga", 0.4989, 0.9961, 0.9998], ["Ga", 0.6861, 0.3383, 0.9998], ["Ga", 0.8367, 0.6649, 0.999], ["Ga", 0.8319, 0.1878, 0.9998], ["N", 0.1607, 0.6635, 0.0095], ["N", 0.3329, 1.0, 0.011], ["N", 0.1643, 0.1581, 0.0098], ["N", 0.3376, 0.4968, 0.0111], ["N", 0.494, 0.8267, 0.0133], ["N", 0.5097, 0.3391, 0.0097], ["N", 0.6727, 0.6713, 0.0152], ["N", 0.8309, 0.0137, 0.0133], ["N", 0.658, 0.1613, 0.0141], ["N", 0.8341, 0.5034, 0.0161], ["N", 0.9967, 0.8381, 0.0135], ["N", 0.0068, 0.3355, 0.0141], ["Ga", 0.1644, 0.6658, 0.0502], ["Ga", 0.3326, 0.0008, 0.0505], ["Ga", 0.1666, 0.1645, 0.0496], ["Ga", 0.3337, 0.499, 0.0506], ["Ga", 0.4944, 0.8326, 0.0528], ["Ga", 0.5015, 0.3336, 0.05], ["Ga", 0.6675, 0.6621, 0.0534], ["Ga", 0.8395, 0.0074, 0.0527], ["Ga", 0.6657, 0.1663, 0.0522], ["Ga", 0.8335, 0.5004, 0.0532], ["Ga", 0.9994, 0.8338, 0.0514], ["Ga", 0.0018, 0.3343, 0.0521], ["N", 0.0, 0.5, 0.0645], ["N", 0.1667, 0.8333, 0.0645], ["N", 0.0, 0.0, 0.0645], ["N", 0.1667, 0.3333, 0.0645], ["N", 0.3333, 0.6667, 0.0645], ["N", 0.3333, 0.1667, 0.0645], ["N", 0.5, 0.5, 0.0645], ["N", 0.6667, 0.8333, 0.0645], ["N", 0.5, 0.0, 0.0645], ["N", 0.6667, 0.3333, 0.0645], ["N", 0.8333, 0.6667, 0.0645], ["N", 0.8333, 0.1667, 0.0645], ["Ga", 0.0, 0.5, 0.1035], ["Ga", 0.1667, 0.8333, 0.1035], ["Ga", 0.0, 0.0, 0.1035], ["Ga", 0.1667, 0.3333, 0.1035], ["Ga", 0.3333, 0.6667, 0.1035], ["Ga", 0.3333, 0.1667, 0.1035], ["Ga", 0.5, 0.5, 0.1035], ["Ga", 0.6667, 0.8333, 0.1035], ["Ga", 0.5, 0.0, 0.1035], ["Ga", 0.6667, 0.3333, 0.1035], ["Ga", 0.8333, 0.6667, 0.1035], ["Ga", 0.8333, 0.1667, 0.1035], ["N", 0.1667, 0.6667, 0.1163], ["N", 0.3333, 1.0, 0.1163], ["N", 0.1667, 0.1667, 0.1163], ["N", 0.3333, 0.5, 0.1163], ["N", 0.5, 0.8333, 0.1163], ["N", 0.5, 0.3333, 0.1163], ["N", 0.6667, 0.6667, 0.1163], ["N", 0.8333, 1.0, 0.1163], ["N", 0.6667, 0.1667, 0.1163], ["N", 0.8333, 0.5, 0.1163], ["N", 0.0, 0.8333, 0.1163], ["N", 1.0, 0.3333, 0.1163], ["Ga", 0.1667, 0.6667, 0.1553], ["Ga", 0.3333, 1.0, 0.1553], ["Ga", 0.1667, 0.1667, 0.1553], ["Ga", 0.3333, 0.5, 0.1553], ["Ga", 0.5, 0.8333, 0.1553], ["Ga", 0.5, 0.3333, 0.1553], ["Ga", 0.6667, 0.6667, 0.1553], ["Ga", 0.8333, 1.0, 0.1553], ["Ga", 0.6667, 0.1667, 0.1553], ["Ga", 0.8333, 0.5, 0.1553], ["Ga", 0.0, 0.8333, 0.1553], ["Ga", 1.0, 0.3333, 0.1553], ["N", 0.0, 0.5, 0.1681], ["N", 0.1667, 0.8333, 0.1681], ["N", 0.0, 0.0, 0.1681], ["N", 0.1667, 0.3333, 0.1681], ["N", 0.3333, 0.6667, 0.1681], ["N", 0.3333, 0.1667, 0.1681], ["N", 0.5, 0.5, 0.1681], ["N", 0.6667, 0.8333, 0.1681], ["N", 0.5, 0.0, 0.1681], ["N", 0.6667, 0.3333, 0.1681], ["N", 0.8333, 0.6667, 0.1681], ["N", 0.8333, 0.1667, 0.1681], ["Ga", 0.0, 0.5, 0.2071], ["Ga", 0.1667, 0.8333, 0.2071], ["Ga", 0.0, 0.0, 0.2071], ["Ga", 0.1667, 0.3333, 0.2071], ["Ga", 0.3333, 0.6667, 0.2071], ["Ga", 0.3333, 0.1667, 0.2071], ["Ga", 0.5, 0.5, 0.2071], ["Ga", 0.6667, 0.8333, 0.2071], ["Ga", 0.5, 0.0, 0.2071], ["Ga", 0.6667, 0.3333, 0.2071], ["Ga", 0.8333, 0.6667, 0.2071], ["Ga", 0.8333, 0.1667, 0.2071], ["N", 0.1667, 0.6667, 0.2199], ["N", 0.3333, 1.0, 0.2199], ["N", 0.1667, 0.1667, 0.2199], ["N", 0.3333, 0.5, 0.2199], ["N", 0.5, 0.8333, 0.2199], ["N", 0.5, 0.3333, 0.2199], ["N", 0.6667, 0.6667, 0.2199], ["N", 0.8333, 1.0, 0.2199], ["N", 0.6667, 0.1667, 0.2199], ["N", 0.8333, 0.5, 0.2199], ["N", 0.0, 0.8333, 0.2199], ["N", 1.0, 0.3333, 0.2199], ["H", 0.3333, 1.0, 0.2402], ["H", 0.1667, 0.1667, 0.2402], ["H", 0.3333, 0.5, 0.2402], ["H", 0.5, 0.8333, 0.2402], ["H", 0.6667, 0.6667, 0.2402], ["H", 0.6667, 0.1667, 0.2402], ["H", 0.8333, 0.5, 0.2402], ["H", 0.0, 0.8333, 0.2402], ["H", 1.0, 0.3333, 0.2402], ["La", 0.0582, 0.7473, 0.8765], ["O", 0.3146, 0.0398, 0.6484], ["N", 0.0637, 0.6028, 0.912], ["La", 0.5663, 0.1654, 0.9338], ["La", 0.2883, 0.545, 0.6119], ["La", 0.3994, 0.0206, 0.6923], ["La", 0.4586, 0.0962, 0.8632], ["O", 0.9515, 0.1413, 0.6686], ["O", 0.1379, 0.8524, 0.9621], ["O", 0.8803, 0.5386, 0.7193], ["O", 0.2253, 0.3974, 0.8196], ["O", 0.823, 0.5916, 0.8623], ["O", 0.1759, 0.6627, 0.7664], ["O", 0.0915, 0.2351, 0.908], ["O", 0.6417, 0.8442, 0.5967], ["O", 0.5672, 0.5217, 0.8217], ["La", 0.4608, 0.2985, 0.6219], ["Ba", 0.8753, 0.6947, 0.937], ["O", 0.5701, 0.2922, 0.8941], ["O", 0.6054, 0.7996, 0.9122], ["O", 0.4841, 0.7157, 0.7806], ["Ba", 0.7218, 0.97, 0.6954], ["O", 0.8039, 0.0161, 0.7873], ["Ba", 0.4888, 0.5156, 0.6752], ["O", 0.0094, 0.7253, 0.6466], ["Ba", 0.8296, 0.0204, 0.8895], ["La", 0.8691, 0.4903, 0.6239], ["O", 0.945, 0.4328, 0.664], ["Ba", 0.5863, 0.0333, 0.6198], ["O", 0.1847, 0.3277, 0.5946], ["La", 0.1821, 0.3183, 0.8644], ["O", 0.4136, 0.969, 0.9059], ["La", 0.3614, 0.3021, 0.7363], ["O", 0.3609, 0.1843, 0.9585], ["La", 0.7359, 0.323, 0.6891], ["La", 0.6761, 0.7803, 0.8058], ["O", 0.9882, 0.9737, 0.6204], ["O", 0.6137, 0.0975, 0.6692], ["La", 0.6304, 0.8305, 0.9544], ["O", 0.1731, 0.8755, 0.7101], ["O", 0.0592, 0.5156, 0.5964], ["Ba", 0.8309, 0.3696, 0.8769], ["O", 0.2456, 0.2373, 0.6968], ["La", 0.9927, 0.4463, 0.7496], ["La", 0.373, 0.6878, 0.7392], ["Ba", 0.6162, 0.146, 0.7557], ["O", 0.8355, 0.3343, 0.7846], ["O", 0.8606, 0.6643, 0.5966], ["La", 0.9891, 0.3549, 0.9365], ["O", 0.3894, 0.5216, 0.8795], ["O", 0.9399, 0.2284, 0.8536], ["O", 0.2675, 0.7993, 0.8537], ["O", 0.5213, 0.9785, 0.9633], ["La", 0.1207, 0.0749, 0.9382], ["O", 0.6501, 0.4201, 0.6528], ["O", 0.351, 0.6675, 0.9609], ["O", 0.648, 0.3142, 0.5985], ["O", 0.1924, 0.578, 0.7059], ["La", 0.4475, 0.7757, 0.8773], ["O", 0.8296, 0.1719, 0.5982], ["La", 0.0579, 0.658, 0.6879], ["N", 0.6005, 0.9923, 0.855], ["La", 0.9834, 0.1115, 0.757], ["La", 0.3572, 0.3102, 0.8055], ["O", 0.6704, 0.7616, 0.6634], ["O", 0.8299, 0.6955, 0.7829], ["La", 0.1595, 0.9031, 0.6175], ["Ba", 0.2761, 0.6452, 0.8117], ["La", 0.2654, 0.791, 0.9372], ["O", 0.4918, 0.5101, 0.6001], ["O", 0.0404, 0.903, 0.9043], ["Ba", 0.7376, 0.657, 0.7364], ["Ba", 0.0979, 0.8522, 0.7592], ["O", 0.8368, 0.2362, 0.723], ["La", 0.006, 0.1901, 0.6244], ["O", 0.5178, 0.2265, 0.7158], ["O", 0.4909, 0.9161, 0.7227], ["La", 0.1058, 0.345, 0.6913], ["La", 0.5715, 0.4727, 0.8659], ["O", 0.5707, 0.587, 0.9634], ["O", 0.1455, 0.3184, 0.9625], ["O", 0.5426, 0.3459, 0.7737], ["La", 0.7332, 0.4669, 0.8029], ["O", 0.2022, 0.1298, 0.7692], ["N", 0.8306, 0.3373, 0.9734], ["La", 0.7738, 0.1459, 0.8219], ["O", 0.4761, 0.5462, 0.7242], ["O", 0.7795, 0.1993, 0.9168], ["Ba", 0.0565, 0.9879, 0.6813], ["O", 0.9133, 0.9318, 0.7276], ["O", 0.6435, 0.2785, 0.8354], ["Ba", 0.3671, 0.4576, 0.9342], ["O", 0.2468, 0.4289, 0.6489], ["N", 0.3315, 0.8349, 0.5847], ["O", 0.3156, 0.1227, 0.5939], ["O", 0.1352, 0.3426, 0.7418], ["N", 0.6303, 0.8962, 0.8416], ["La", 0.7596, 0.7672, 0.623], ["N", 0.9036, 0.9467, 0.9602], ["O", 0.3442, 0.2414, 0.8496]]}, "definitions": "The barrier for holes is the channel's valence edge less the insulator's, and that for electrons is the insulator's conduction edge less the channel's. By our own rule, the glass's valence edge passes over one filled level for every 20 anions, which in oxides usually puts it 0.2 to 0.7 eV under the highest, and with nitrogen can put it further. Its conduction edge passes over up to as many empty levels that are spread over fewer than ten atoms.", "run_times": ["r²SCAN and HSE06 on the channel's crystal (4 atoms): 11 s on 16 vCPUs (Intel Xeon).", "melt, quench and vibrations of the glass with PET-MAD, 6 runs (91 atoms): 1,677 to 2,306 s each on 4 vCPUs (AMD EPYC).", "r²SCAN relaxation of the glass in the DFT code, 6 runs (91 atoms): 162 to 432 s each on 16 vCPUs (AMD EPYC).", "levels of the glass in the DFT code, once with HSE06 and twice with dielectric-dependent PBE0, 6 runs (91 atoms): 323 to 631 s each on 16 vCPUs (AMD EPYC, Intel Xeon).", "melt and quench of the insulator on the channel with PET-MAD, 10 runs (268 atoms): 1,029 to 1,307 s each on 16 vCPUs (AMD EPYC, Intel Xeon).", "r²SCAN relaxation of the stack in the DFT code, 10 runs (358 atoms): 549 to 4,227 s each on 16 vCPUs (AMD EPYC, Intel Xeon)."]}